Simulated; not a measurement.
{"formula": "PmYCl3", "space_group": "C2/m", "property": "refractive index and optical absorption", "method": {"name": "r²SCAN+rVV10 by independent particles, moved to HSE06's gap, without excitons, local fields, phonons or spin–orbit coupling", "program": "our DFT code", "known_error": "We have no test with 4f electrons held in the core, and in our tests on 54 other crystals with direct gaps over 1.2 eV, it missed the refractive index measured below the gap by 3% on average."}, "notes": ["The 4f electrons of Pm are held in the core, so every transition from or to them is missing, and the real crystal can absorb light below these onsets.", "The onsets share the error of HSE06's gap. In our tests on six semiconductors with 4f electrons in the core, HSE06's gap was narrower than the measured one, mostly an edge of absorption, by 0.35 eV on average and by up to 0.6.", "Coordinates of k are in the reciprocal axes of the conventional cell.", "The remaining notes are on the crystal's structure and ground state.", "Pm is calculated as trivalent, with its 4f electrons held in the core, so their moment and levels are left out. Its PAW file is pslibrary's, regenerated with an added f projector that was set by agreement with VASP.", "Going by its neighbours Nd and Sm, Pm is probably divalent in salts such as its diiodide, but is held trivalent here. This crystal's salt-forming anions can't take three electrons from each Pm, so it may really hold Pm²⁺, with another gap, volume and energy, or lie above a mixture that does."], "values": {"refractive_index_at_long_wavelengths": 2.75, "electronic_permittivity": 7.54, "refractive_index_at_589_nm": 2.1, "refractive_index_at_589_nm_by_polarisation": {"along b": 2.34, "at 21° from a": 1.73, "at 48° from c": 2.67}, "birefringence_at_long_wavelengths": 0.296, "birefringence_at_589_nm": 0.937, "abbe_number": null, "onset_of_direct_absorption_at_1_per_μm_eV": 1.26, "onset_above_band_gap_eV": 0.13, "onset_of_direct_absorption_at_10_per_μm_eV": 1.43, "direct_absorption_at_589_nm_per_μm": 35, "efficiency_of_an_ideal_solar_cell_0.5_μm_thick_by_direct_absorption_percent": 28.6}, "structure": {"cell": {"a": 15.119, "b": 3.873, "c": 10.255, "beta": 117.4}, "sites": [["Pm", "4i", 0.1389, 0, 0.2941], ["Y", "4i", 0.4099, 0, 0.0519], ["Cl", "4i", 0.0541, 0, 0.7402], ["Cl", "4i", 0.2292, 0, 0.1133], ["Cl", "4i", 0.3461, 0, 0.4868]], "relaxed_in": "r²SCAN+rVV10", "starting_structure": "a calculated one from the Alexandria database"}, "ground_state": {"method": "r²SCAN+rVV10", "program": "our DFT code", "energy_above_hull_meV_per_atom": 2, "magnetic_order_without_4f_moments": "none"}, "notes_on_the_results": {"notes": ["Every transition is moved up by 0.41 eV, which makes the least direct gap 1.24 eV, as in HSE06. The band gap in HSE06 is 1.13 eV, and without phonons nothing is absorbed between the two.", "The transition across r²SCAN+rVV10's least direct gap, at a point near k = (0, 0.34, 0), is weak: its Kane energy 2|p|²/m is 0.05 eV, as a mean over polarisations. No transition at that point up to 3.0 eV higher has a mean Kane energy of 1 eV.", "Some polarisation reaches 1 per μm at 1.24 eV, and at 1.36 eV all of them do, a spread of 0.12 eV. The first polarisation lies at 6° from a and the last at 17° from c, 74° apart.", "Up to 8 eV, the mean ε₂, smoothed by 0.1 eV, has peaks of 7.7 at 1.5 eV, 8.2 at 2.0 eV and 3.2 at 5.2 eV.", "Light of 589 nm lies above the direct gap, so the index there is the real part of a complex one, which we haven't tested and which can change fast with the wavelength. The mean index doesn't rise from 656 nm to 486, where it is 3.20 and 2.10, so it has no Abbe number.", "Sunlight (AM1.5G) offers 43.3 mA/cm² above the band gap of 1.13 eV, of which a film 500 nm thick on a mirror, with no reflection at its front, absorbs 37.2 by direct transitions. With only the radiative loss of a perfect absorber with that gap, a film's efficiency would be 28.6%."]}, "run_times": {"this_property": ["Our DFT code, HSE06 single point with band energies (10 atoms, 81 k-points, bands at 11 k-points): 5.5 min on 16 vCPUs (Intel Xeon).", "Our DFT code, r²SCAN+rVV10 single point with independent-particle optics (10 atoms, 144 k-points, 112 bands, k·p interpolation between the k-points): 52 s on 16 vCPUs (Intel Xeon).", "Our DFT code, r²SCAN+rVV10 single point with independent-particle optics (10 atoms, 144 k-points, 1 k-point for the optics, 36 empty bands): 10 s on 16 vCPUs (AMD EPYC).", "Together these used 1.8 vCPU-hours."]}}